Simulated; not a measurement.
{"formula": "Ac3Tc2O10", "space_group": "C2/m", "property": "relaxed structure and formation energy", "method": {"name": "r²SCAN", "program": "dft", "known_error": "On oxides and halides in our tests, it missed measured formation enthalpies by 0.07 eV per atom and volumes by 1% on average. Its competing phases and elements may have used any of our builds."}, "notes": ["A learned potential took the relaxation's first steps, and DFT finished it. No distortion of lower symmetry was looked for, except any that an order of spins or orbitals brings, so the crystal may be unstable against one.", "The values with spin–orbit coupling rest on a further run, with no atom moved and the spins started along c. All the others leave it out.", "In our tests the cohesive energies of 22 transition metals missed by 0.4 eV per atom on average, and a compound carries its elements' errors in proportion.", "The density takes Tc's mass number as 98.", "A label such as Ac1 counts that element's sites, in the structure's order.", "The formation energy is relative to fcc Ac, hcp Tc and O₂ molecules.", "Our list of phases has no other structure of this formula, so none was compared.", "Technetium and actinium have no stable isotopes, so this crystal is radioactive.", "Its gap is called direct or indirect in the zone of the magnetic cell, which is twice as large as the crystal's primitive cell and folds its bands.", "r²SCAN can choose the wrong magnetic order, or give one to a crystal that really has none."], "caution": "Some of these results are doubtful; see the notes after them.", "structure": {"cell": {"a": 8.054, "b": 8.027, "c": 7.269, "beta": 115.65}, "sites": [["Ac", "2a", 0, 0, 0], ["Ac", "4h", 0, 0.258, 0.5], ["Tc", "4i", 0.3638, 0, 0.8282], ["O", "4i", 0.1001, 0, 0.7229], ["O", "4i", 0.318, 0, 0.5282], ["O", "4i", 0.3592, 0, 0.0937], ["O", "8j", 0.1298, 0.2721, 0.2086]], "relaxed_in": "r²SCAN", "before_relaxation": {"source": "a guess, made by putting other elements into another crystal's structure, and relaxing or resizing it with learned potentials", "space_group": "C2/m", "cell": {"a": 7.988, "b": 7.951, "c": 7.246, "beta": 115.61}, "sites": [["Ac", "2a", 0, 0, 0], ["Ac", "4h", 0, 0.256, 0.5], ["Tc", "4i", 0.3698, 0, 0.8323], ["O", "4i", 0.0997, 0, 0.7248], ["O", "4i", 0.3226, 0, 0.5325], ["O", "4i", 0.3593, 0, 0.0934], ["O", "8j", 0.1386, 0.2665, 0.2157]]}}, "values": {"formation_energy_eV_per_atom": -2.752, "energy_above_hull_meV_per_atom": 0, "cohesive_energy_eV_per_atom": 6.19, "band_gap_eV": 0.42, "gap_is_direct": false, "least_direct_gap_eV": 0.49, "density_g_per_cm3": 8.13, "volume_Å3_per_atom": 14.12, "magnetic_order": "antiferromagnetic", "kind_of_order_is_decided_in_this_method": true, "net_moment_μB_per_formula_unit": 0.0, "formation_energy_with_spin_orbit_eV_per_atom": -2.749, "band_gap_with_spin_orbit_eV": 0.42, "dimensions_of_bonding": 3, "is_polar": false, "nearest_neighbours_Å": {"Tc–O": 1.85, "Ac–O": 2.47}, "neighbours": {"Ac1": "8 O (2 at 2.47, 4 at 2.61 and 2 at 2.67 Å) [AcO₈ cube; 2 more O at 3.58 Å]", "Ac2": "8 O at 2.50 to 2.82 Å [4 more O at 3.23 to 3.30 Å]", "Tc": "6 O at 1.85 to 2.05 Å and 1 Tc at 2.51 Å [TcO₆ octahedron, uneven bonds, angles 81 to 102°]", "O1 and O4": "1 Tc at 1.85 to 1.92 Å and 3 Ac at 2.47 to 2.82 Å", "O2": "1 Tc at 2.05 Å and 2 Ac at 2.50 Å", "O3": "2 Tc at 1.95 and 2.05 Å (78° apart) and 1 Ac at 2.67 Å"}, "shortest_distances_of_other_pairs_Å": {"Ac–Tc": 3.54, "Ac–Ac": 3.89}, "lowest_mixture_of_other_formulas": [{"formula": "Ac3TcO8", "space_group": "Cmcm", "share_of_atoms": 0.588, "formation_energy_eV_per_atom": -2.922, "structure_is_by_analogy": true}, {"formula": "Ac4Tc6O19", "space_group": "I23", "share_of_atoms": 0.362, "formation_energy_eV_per_atom": -2.488, "structure_is_by_analogy": true}, {"formula": "AcTc3O12", "space_group": "R3c", "share_of_atoms": 0.05, "formation_energy_eV_per_atom": -1.878, "structure_is_from": "Alexandria"}], "energy_above_that_mixture_meV_per_atom": -39}, "notes_on_the_results": {"notes": ["The hull is built from a list of measured and predicted phases of these elements, in the same method. Most of those were relaxed by a learned potential and then loosely by DFT, which in a few left the potential's cell as it was. Where a further search of such a phase's structure and magnetic order ended lower and lowers the hull, that result counts.", "Through its 8 O, Ac1 shares edges with 4 Ac and 2 Tc, and corners with 4 Ac and 6 Tc. Through its 8 O, Ac2 shares edges with 6 Ac and 4 Tc, and corners with 2 Ac. Through its 6 O, Tc shares edges with 5 Ac and 1 Tc, and corners with 3 Ac.", "The relaxed crystal is itself among the listed phases, one built by analogy with a form of La₃Re₂O₁₀.", "In r²SCAN, a gap as narrow as this crystal's is often half the real one, or less."]}, "run_times": {"relaxation_and_ground_state": ["The learned potential PET-MAD, first guess at the structure, which DFT may not use (15 atoms): 13 s on 4 vCPUs (AMD EPYC).", "r²SCAN single point, 2 runs (15 atoms): 14 s (100 k-points, light settings) and 24 s (45 k-points, spin-polarised) on 4 vCPUs (AMD EPYC).", "r²SCAN single point, 18 runs (spin-polarised): from 10 s (15 atoms, 96 k-points, light settings) to 2.0 min (30 atoms, 96 k-points) on 16 vCPUs, summing to 15 min.", "r²SCAN relaxation (15 atoms, 100 k-points, spin-polarised, 10 steps): 4.2 min on 16 vCPUs (Intel Xeon).", "r²SCAN single point with band energies, 4 runs (30 atoms, spin-polarised): from 47 s (96 k-points, bands at 38 k-points) to 2.1 min (96 k-points, bands at 30 k-points) on 16 vCPUs, summing to 5.6 min.", "r²SCAN+SOC single point with band energies (30 atoms, 32 k-points, bands at 13 k-points): 11 min on 16 vCPUs (Intel Xeon).", "Together these used 9.6 vCPU-hours."]}}